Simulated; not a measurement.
{"material": "amorphous SiO₂/largely crystalline HfO₂ with an oxide layer of 75% Sr and 25% Pr", "family": "dipole layers between amorphous silica and largely crystalline hafnia", "design": {"dopant": "Sr", "codopant": "Pr", "share": 25}, "added_cations_1e14_per_cm2": {"Pr": 1.81, "Sr": 5.44}, "method": "Learned potentials made this structure. NEP89 quenched the two films, and PET-MAD relaxed them, and then, with every mass set to 25 u, melted the middle of the stack at 5000 K, held it at 3200 K for 4.5 ps, cooled it to 1400 K in 9 ps and then to 100 K, and relaxed it. r²SCAN in our DFT code at 500 eV (PAW, Γ point, dipole correction) then relaxed it for up to 12 steps, towards 0.12 eV/Å. Atoms tagged 0 stayed where the potentials put them, and those tagged 2 moved as one body. The undoped stacks' and crystalline oxides' values were calculated beforehand in our DFT code, with the same PAW files. A threshold shift is the vacuum step of a blank, which is the same stack with a layer of HfO₂, less this stack's. The learned potential is poor for open 4f shells, so it melted La in place of Pr, and only the DFT relaxation tells the two apart. There Pr is trivalent, with its 4f electrons held in the core, so their levels are left out of the gap.", "check_against_measurements": "This method missed its check: for six elements, differences between mean shifts were 0.32 V off, where 0.25 was allowed and predicting no change gives 0.44. That supports a large change's direction, and not its size. The other quantities are unchecked. No measured shift was compared for Pr. Measured with Sr alone, in other stacks: the most negative of five caps of unknown dose (Kirsch et al., Applied Physics Letters, 2008), whose shifts were 0.25 to 0.6 V in size (Sivasubramani et al., VLSI Symposium 2007).", "limits": "There is no silicon channel, gate metal or fixed charge, and the layer was put at the interface by hand. The potentials have no explicit long-range electrostatics. PET-MAD's energies favour large dipoles more than r²SCAN's do, so it probably exaggerates differences between layers. The slab's free faces can set its gap. The melt's height is fixed by an assumed volume for each oxide, which the added thickness mostly repeats.", "note": "This is one small glass. Its step scatters from glass to glass by 0.6 to 1.2 V, depending on the layer, so only the mean of many is a prediction. A state's shares are as our DFT code divides it among the atoms, and another division would give other shares.", "caution": "Some of these results are doubtful; see the notes after them.", "zero_of_the_shifts": "The blank only adds HfO₂ to HfO₂, which should shift nothing, yet its vacuum step lies 0.26 ± 0.05 V from that of the stack with no layer, for an unknown cause. So the zero of these shifts is unsure by about that much, and those from the blank were mostly more negative than the measured ones.", "threshold_shift_of_all_cells_V": {"mean": -0.888, "standard_error": 0.077, "cells": 127, "mean_from_the_stack_with_no_layer": -0.621}, "r2SCAN": {"vacuum_step_hafnia_less_silica_eV": 0.087, "slab_gap_eV": 3.938, "highest_filled_state_shares": {"O": 0.96, "Si": 0.0, "Hf": 0.04, "Sr": 0.0, "Pr": 0.0}, "lowest_empty_state_shares": {"O": 0.66, "Si": 0.12, "Hf": 0.1, "Sr": 0.1, "Pr": 0.02}, "threshold_shift_V": -1.71, "largest_force_left_eV_per_angstrom": 0.69, "dopants": {"Pr": {"effective_coordination_number": 5.72, "oxygen_bond_angstrom": 2.449, "share_of_its_oxygens_on_Si": 0.33, "share_of_its_oxygens_on_Hf": 0.67}, "Sr": {"effective_coordination_number": 5.4, "oxygen_bond_angstrom": 2.541, "share_of_its_oxygens_on_Si": 0.77, "share_of_its_oxygens_on_Hf": 0.27}}, "Si_O_Si_bridges": 41, "oxygens_on_one_Si": 14, "O_O_bonds": 0}, "structure_from_the_learned_potentials": {"cell_angstrom": [10.5, 10.5, 29.0], "elements": "O Si O Si O O O Si Si Si Si O O O O O O O Si O O O O O O O O Si Si O O O Si Si Si Si O O O O O Si O Si Si O O Si O O O Si Si Si O O Si O O O O O O O O O O Si Si O O Si O O O O Hf O Hf O Hf O O O O O O O Hf O O O O Hf O Hf Hf Hf Hf Hf O O O O O O O O Hf Hf O O O O O O O O Hf Hf O O Hf O Hf O O Hf O Hf O Hf O O Hf O Hf O Hf Hf O Hf O O O O Sr Sr O Pr Sr Sr O O Sr O Sr O Pr O O", "tags": "11100011011101111000110011011101001011001111000111100000000100000100000112211211111112122112122122112222121111211122211212222222211211212212112211111111111111111", "positions_angstrom": [[3.419, 6.58, 13.546], [3.076, 2.77, 11.958], [6.642, 2.637, 9.925], [8.991, 2.382, 6.301], [5.299, 9.043, 7.2], [9.316, 6.219, 5.215], [1.719, 2.547, 12.751], [8.681, 0.472, 11.444], [4.609, 7.704, 7.783], [2.248, 5.4, 11.037], [4.925, 1.687, 13.99], [1.935, 10.141, 10.094], [9.418, 9.768, 7.562], [8.989, 4.504, 12.169], [5.341, 8.198, 13.705], [5.332, 6.579, 11.612], [4.416, 5.12, 9.431], [3.86, 3.095, 8.088], [1.38, 1.75, 6.66], [6.755, 5.609, 5.207], [3.318, 4.38, 11.796], [4.978, 7.677, 9.365], [10.026, 8.776, 5.214], [5.055, 3.831, 5.948], [4.538, 2.249, 12.51], [8.6, 0.917, 9.884], [8.08, 2.36, 7.655], [5.427, 6.221, 10.025], [9.737, 5.779, 11.563], [1.467, 8.766, 12.18], [10.437, 7.407, 7.412], [7.737, 10.049, 12.336], [5.292, 5.45, 5.881], [2.692, 6.386, 6.232], [2.651, 0.891, 9.358], [8.342, 5.941, 8.841], [6.931, 5.68, 9.717], [9.544, 5.561, 9.867], [0.071, 2.704, 6.573], [8.96, 0.892, 5.596], [1.927, 4.387, 9.701], [4.925, 9.293, 14.906], [0.828, 5.314, 11.836], [0.715, 9.415, 10.94], [9.948, 10.167, 6.064], [8.339, 5.241, 7.4], [8.464, 3.611, 5.382], [7.397, 1.643, 8.981], [10.27, 0.094, 11.519], [4.62, 0.1, 13.936], [6.496, 1.956, 14.286], [4.161, 2.634, 6.566], [5.199, 0.071, 7.715], [8.218, 5.172, 5.781], [0.951, 0.298, 6.062], [2.693, 2.35, 5.894], [10.4, 7.28, 5.782], [2.547, 5.174, 7.325], [3.906, 0.121, 8.693], [10.377, 8.612, 9.803], [8.208, 7.57, 8.681], [5.4, 6.366, 7.248], [3.919, 6.022, 5.198], [6.625, 0.3, 8.422], [1.715, 1.569, 8.223], [2.952, 1.974, 10.507], [4.995, 1.237, 6.589], [9.597, 8.398, 8.412], [3.162, 4.442, 8.653], [3.12, 7.67, 7.126], [1.366, 6.71, 5.38], [4.994, 6.56, 13.299], [10.258, 4.072, 18.015], [1.731, 9.627, 23.798], [1.732, 6.129, 23.802], [0.953, 9.424, 16.241], [4.549, 4.401, 19.568], [1.729, 2.627, 23.799], [8.988, 0.717, 19.687], [8.116, 6.014, 19.365], [3.946, 1.046, 19.751], [0.066, 6.205, 20.068], [3.029, 2.883, 19.063], [2.643, 8.292, 18.37], [8.181, 2.655, 19.441], [4.136, 4.379, 21.789], [5.305, 2.567, 20.21], [9.386, 4.385, 21.788], [2.882, 7.878, 23.374], [4.991, 9.727, 19.974], [9.484, 8.167, 17.77], [9.389, 7.877, 21.789], [8.943, 9.803, 14.931], [2.878, 0.878, 23.371], [6.657, 0.88, 21.985], [2.538, 9.995, 17.271], [0.296, 9.627, 22.269], [5.547, 6.129, 22.273], [4.197, 7.63, 19.512], [9.003, 7.824, 19.7], [9.382, 0.884, 21.786], [1.411, 4.379, 21.984], [9.422, 9.631, 23.737], [9.42, 2.632, 23.738], [3.184, 5.824, 19.087], [9.424, 6.129, 23.744], [6.164, 5.661, 13.848], [8.704, 1.854, 12.35], [9.584, 9.892, 16.819], [9.213, 4.416, 19.718], [6.661, 4.38, 21.983], [2.692, 6.823, 10.6], [2.117, 1.469, 16.765], [5.441, 6.096, 20.206], [4.132, 0.879, 21.788], [6.983, 6.129, 23.802], [4.173, 9.63, 23.746], [2.208, 0.427, 19.106], [3.684, 2.845, 16.911], [8.128, 0.88, 23.37], [3.515, 8.997, 15.635], [4.173, 6.126, 23.742], [8.132, 7.878, 23.373], [1.416, 7.878, 21.983], [2.878, 4.377, 23.373], [6.98, 2.631, 23.8], [6.663, 7.878, 21.984], [5.543, 2.63, 22.272], [6.982, 9.628, 23.799], [1.082, 2.466, 18.355], [0.77, 6.178, 15.503], [5.544, 9.628, 22.274], [0.214, 2.6, 20.179], [7.701, 9.519, 19.59], [0.293, 2.629, 22.27], [4.101, 2.567, 15.022], [8.13, 4.38, 23.372], [1.407, 0.878, 21.982], [8.274, 1.051, 14.165], [0.295, 6.13, 22.273], [5.237, 3.851, 17.733], [6.185, 9.78, 18.07], [4.138, 7.884, 21.792], [4.17, 2.628, 23.741], [7.83, 0.413, 17.516], [6.145, 9.525, 15.906], [6.739, 3.793, 12.039], [7.565, 2.871, 17.109], [4.622, 0.702, 17.771], [1.575, 7.812, 14.343], [3.781, 8.728, 11.377], [0.75, 3.788, 14.754], [9.228, 2.271, 15.27], [10.223, 0.94, 18.049], [10.499, 2.9, 10.931], [9.444, 7.192, 12.19], [7.847, 7.923, 13.687], [2.133, 4.029, 16.892], [1.233, 6.208, 17.82], [10.232, 9.605, 20.182], [5.524, 7.948, 18.113]]}, "structure_after_r2SCAN": {"cell_angstrom": [10.5, 10.5, 29.0], "elements": "O Si O Si O O O Si Si Si Si O O O O O O O Si O O O O O O O O Si Si O O O Si Si Si Si O O O O O Si O Si Si O O Si O O O Si Si Si O O Si O O O O O O O O O O Si Si O O Si O O O O Hf O Hf O Hf O O O O O O O Hf O O O O Hf O Hf Hf Hf Hf Hf O O O O O O O O Hf Hf O O O O O O O O Hf Hf O O Hf O Hf O O Hf O Hf O Hf O O Hf O Hf O Hf Hf O Hf O O O O Sr Sr O Pr Sr Sr O O Sr O Sr O Pr O O", "tags": "11100011011101111000110011011101001011001111000111100000000100000100000112211211111112122112122122112222121111211122211212222222211211212212112211111111111111111", "positions_angstrom": [[2.986, 6.272, 13.152], [2.89, 2.548, 12.013], [6.542, 2.601, 9.873], [8.991, 2.382, 6.301], [5.299, 9.043, 7.2], [9.316, 6.219, 5.215], [1.512, 2.425, 12.777], [8.735, 0.387, 11.326], [4.609, 7.704, 7.783], [2.233, 5.233, 11.091], [4.678, 1.023, 13.907], [1.933, 9.918, 9.928], [9.418, 9.768, 7.562], [8.812, 4.394, 12.086], [5.037, 7.541, 13.894], [5.29, 6.462, 11.625], [4.437, 5.072, 9.414], [3.86, 3.095, 8.088], [1.38, 1.75, 6.66], [6.755, 5.609, 5.207], [3.291, 4.112, 11.755], [4.944, 7.634, 9.377], [10.026, 8.776, 5.214], [5.055, 3.831, 5.948], [4.252, 1.836, 12.56], [8.625, 0.995, 9.826], [8.08, 2.36, 7.655], [5.421, 6.169, 10.017], [9.715, 5.589, 11.545], [1.361, 8.705, 12.154], [10.437, 7.407, 7.412], [7.864, 9.742, 12.005], [5.292, 5.45, 5.881], [2.692, 6.386, 6.232], [2.59, 0.773, 9.332], [8.342, 5.941, 8.841], [6.94, 5.7, 9.708], [9.541, 5.535, 9.856], [0.071, 2.704, 6.573], [8.96, 0.892, 5.596], [1.93, 4.277, 9.682], [4.43, 8.733, 14.86], [0.761, 5.044, 11.793], [0.715, 9.369, 10.884], [9.948, 10.167, 6.064], [8.339, 5.241, 7.4], [8.464, 3.611, 5.382], [7.374, 1.651, 8.957], [10.356, 0.162, 11.348], [4.378, -0.562, 13.684], [6.271, 1.296, 14.06], [4.161, 2.634, 6.566], [5.199, 0.071, 7.715], [8.218, 5.172, 5.781], [0.951, 0.298, 6.062], [2.693, 2.35, 5.894], [10.4, 7.28, 5.782], [2.547, 5.174, 7.325], [3.906, 0.121, 8.693], [10.283, 8.556, 9.841], [8.208, 7.57, 8.681], [5.4, 6.366, 7.248], [3.919, 6.022, 5.198], [6.625, 0.3, 8.422], [1.715, 1.569, 8.223], [2.705, 1.794, 10.553], [4.995, 1.237, 6.589], [9.597, 8.398, 8.412], [3.162, 4.442, 8.653], [3.12, 7.67, 7.126], [1.366, 6.71, 5.38], [4.586, 6.069, 13.202], [9.872, 3.319, 17.968], [0.89, 8.795, 23.682], [0.891, 5.298, 23.687], [0.288, 8.784, 16.011], [3.744, 3.659, 19.488], [0.888, 1.795, 23.683], [8.256, -0.162, 19.556], [7.415, 5.15, 19.141], [3.203, 0.28, 19.624], [-0.696, 5.415, 19.96], [2.254, 2.181, 18.831], [1.96, 7.611, 18.114], [7.506, 1.871, 19.182], [3.295, 3.548, 21.673], [4.492, 1.776, 20.088], [8.545, 3.553, 21.672], [2.041, 7.046, 23.258], [4.199, 8.914, 19.902], [8.857, 7.344, 17.65], [8.548, 7.045, 21.673], [8.237, 9.105, 14.75], [2.037, 0.046, 23.255], [5.816, 0.048, 21.87], [1.886, 9.35, 17.078], [-0.545, 8.796, 22.153], [4.706, 5.297, 22.157], [3.419, 6.856, 19.384], [8.283, 6.944, 19.581], [8.542, 0.052, 21.67], [0.57, 3.548, 21.868], [8.581, 8.8, 23.621], [8.579, 1.8, 23.623], [2.4, 5.099, 18.989], [8.583, 5.297, 23.629], [5.542, 4.917, 13.688], [8.626, 1.622, 12.392], [8.888, 9.044, 16.678], [8.548, 3.601, 19.543], [5.82, 3.549, 21.867], [2.598, 6.645, 10.526], [1.425, 0.89, 16.598], [4.657, 5.323, 20.089], [3.291, 0.047, 21.673], [6.142, 5.297, 23.686], [3.332, 8.798, 23.631], [1.437, -0.253, 18.921], [2.936, 2.318, 16.761], [7.287, 0.048, 23.255], [2.918, 8.517, 15.372], [3.332, 5.295, 23.626], [7.291, 7.046, 23.257], [0.575, 7.047, 21.867], [2.038, 3.545, 23.257], [6.139, 1.799, 23.684], [5.822, 7.046, 21.869], [4.702, 1.798, 22.157], [6.141, 8.796, 23.683], [0.328, 1.496, 18.335], [0.069, 5.681, 15.275], [4.703, 8.796, 22.158], [-0.594, 1.66, 20.087], [6.951, 8.605, 19.567], [-0.548, 1.798, 22.154], [3.987, 1.627, 15.194], [7.289, 3.548, 23.256], [0.566, 0.047, 21.866], [8.06, 0.465, 14.029], [-0.546, 5.298, 22.157], [4.513, 3.149, 17.698], [5.459, 8.946, 18.082], [3.297, 7.053, 21.676], [3.329, 1.797, 23.625], [7.197, -0.463, 17.577], [5.482, 9.053, 15.982], [6.607, 3.328, 12.138], [6.531, 1.884, 17.005], [3.879, -0.167, 17.745], [0.991, 7.308, 14.116], [3.637, 8.499, 11.485], [0.06, 3.3, 14.659], [8.818, 1.545, 15.349], [9.554, -0.006, 17.934], [10.494, 2.777, 10.775], [9.605, 6.965, 12.329], [7.475, 7.516, 13.09], [1.782, 3.764, 16.333], [0.541, 5.488, 17.604], [9.491, 8.77, 20.066], [4.78, 7.142, 17.999]]}, "notes_on_the_results": {"known_limit": "Where our DFT code holds a lanthanide's 4f shell in the core, it uses pslibrary's PAW files with an added f projector. That projector was set by agreement with VASP, so a repeat in VASP isn't wholly independent. "}, "run_times": ["melt and quench of 2 cells with the learned potential PET-MAD, 64 runs (161 atoms): 2,069 to 5,123 s each on 4 vCPUs (AMD EPYC, Intel Xeon).", "r²SCAN relaxation in our DFT code, 127 runs (161 atoms): 134 to 1,292 s each on 16 vCPUs (AMD EPYC, Intel Xeon).", "HSE06 single point in our DFT code, 4 runs (161 atoms): 418 to 782 s each on 16 vCPUs (AMD EPYC, Intel Xeon)."]}